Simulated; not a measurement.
{"material": "amorphous SiO₂/largely crystalline HfO₂ with an oxide layer of 75% V and 25% Sn", "family": "dipole layers between amorphous silica and largely crystalline hafnia", "design": {"dopant": "Sn", "codopant": "V", "share": 75}, "added_cations_1e14_per_cm2": {"Sn": 1.81, "V": 5.44}, "method": "Learned potentials made this structure. NEP89 quenched the two films, and PET-MAD relaxed them, and then, with every mass set to 25 u, melted the middle of the stack at 5000 K, held it at 3200 K for 4.5 ps, cooled it to 1400 K in 9 ps and then to 100 K, and relaxed it. r²SCAN at 500 eV (PAW, Γ point, dipole correction) then relaxed it for up to 12 steps, towards 0.12 eV/Å. Atoms tagged 0 stayed where the potentials put them, and those tagged 2 moved as one body. The undoped stacks' and crystalline oxides' values were calculated beforehand in the DFT code, with the same PAW files. A threshold shift is the vacuum step of a blank, which is the same stack with a layer of HfO₂, less this stack's.", "check_against_measurements": "This method missed its check: for six elements, differences between mean shifts were 0.32 V off, where 0.25 was allowed and predicting no change gives 0.44. That supports a large change's direction, and not its size. The other quantities are unchecked. No measured shift was compared for Sn. No measured shift was compared for V.", "limits": "There is no silicon channel, gate metal or fixed charge, and the layer was put at the interface by hand. The potentials have no explicit long-range electrostatics. PET-MAD's energies favour large dipoles more than r²SCAN's do, so it probably exaggerates differences between layers. The slab's free faces can set its gap. The melt's height is fixed by an assumed volume for each oxide, which the added thickness mostly repeats.", "note": "This is one small glass. Its step scatters from glass to glass by 0.6 to 1.2 V, depending on the layer, so only the mean of many is a prediction. A state's shares are as the DFT code divides it among the atoms, and another division would give other shares.", "zero_of_the_shifts": "The blank only adds HfO₂ to HfO₂, which should shift nothing, yet its vacuum step lies 0.26 ± 0.05 V from that of the stack with no layer, for an unknown cause. So the zero of these shifts is unsure by about that much, and those from the blank were mostly more negative than the measured ones. This layer's mean shift is negative from the blank and positive from the stack with no layer, so the calculation doesn't show which way it moves a threshold.", "threshold_shift_of_all_cells_V": {"mean": -0.144, "standard_error": 0.078, "cells": 119, "mean_from_the_stack_with_no_layer": 0.134}, "r2SCAN": {"vacuum_step_hafnia_less_silica_eV": -0.149, "slab_gap_eV": 0.943, "highest_filled_state_shares": {"Si": 0.0, "O": 0.95, "Hf": 0.04, "V": 0.0, "Sn": 0.0}, "lowest_empty_state_shares": {"Si": 0.03, "O": 0.27, "Hf": 0.0, "V": 0.7, "Sn": 0.0}, "threshold_shift_V": -1.943, "largest_force_left_eV_per_angstrom": 0.464, "dopants": {"Sn": {"effective_coordination_number": 4.87, "oxygen_bond_angstrom": 2.022, "share_of_its_oxygens_on_Si": 0.25, "share_of_its_oxygens_on_Hf": 0.25}, "V": {"effective_coordination_number": 3.67, "oxygen_bond_angstrom": 1.708, "share_of_its_oxygens_on_Si": 0.19, "share_of_its_oxygens_on_Hf": 0.43}}, "Si_O_Si_bridges": 45, "oxygens_on_one_Si": 6, "O_O_bonds": 0}, "structure_from_the_learned_potentials": {"cell_angstrom": [10.5, 10.5, 30.0], "elements": "Si O Si Si Si O O O O Si O O Si O O O O O Si O O Si O O Si Si O Si O Si O O O O Si O O Si O Si O O O Si Si O Si Si Si O Si O O O Si O O O O O O O O Si O O O O O Si O O O Hf Hf Hf Hf Hf Hf O Hf O Hf O O O O O Hf Hf O O O O Hf O O O Hf O O O O O Hf O O O O Hf Hf Hf Hf O O O O O O O O Hf O Hf O O O Hf O O O O Hf O O O O Hf O Hf O O Hf O O V O O O V O O O O O Sn O O V O O O V O O V O V Sn O O", "tags": "111101100011101111100011001001100010010001111001001111000110010000110111121221211111212122211222211112121211212212112211112112211122112222221222111111111111111111111111111", "positions_angstrom": [[8.677, 8.64, 12.016], [8.531, 0.156, 14.871], [0.393, 7.759, 13.723], [2.311, 7.385, 9.667], [8.864, 7.868, 6.493], [10.098, 2.121, 12.082], [1.58, 6.281, 10.617], [5.533, 2.681, 6.83], [7.373, 4.471, 6.19], [2.384, 2.802, 9.046], [8.415, 8.709, 17.526], [9.278, 3.935, 10.434], [4.792, 4.786, 11.907], [10.433, 10.126, 8.721], [4.779, 10.146, 10.562], [8.902, 1.126, 10.002], [8.702, 8.359, 10.424], [3.474, 1.861, 9.828], [7.757, 7.45, 9.487], [9.747, 3.645, 5.541], [7.304, 3.575, 8.634], [9.928, 2.061, 5.921], [5.709, 6.048, 12.498], [0.639, 0.027, 11.033], [4.35, 5.27, 8.95], [6.373, 3.944, 7.34], [2.436, 8.652, 10.689], [0.784, 9.171, 7.709], [3.167, 4.187, 8.831], [1.753, 5.63, 12.119], [0.773, 4.372, 12.166], [6.188, 0.344, 5.811], [8.029, 0.079, 7.657], [1.421, 7.861, 8.394], [0.082, 3.354, 11.162], [2.064, 2.247, 7.582], [4.922, 0.519, 8.164], [6.091, 2.052, 12.353], [10.311, 8.581, 6.572], [8.949, 4.845, 6.323], [3.718, 6.763, 9.029], [1.381, 6.525, 13.4], [1.161, 9.048, 13.123], [8.517, 4.514, 9.175], [4.871, 1.038, 9.739], [1.906, 10.106, 7.026], [2.13, 1.106, 6.449], [9.735, 0.743, 11.354], [5.07, 1.144, 6.664], [5.334, 5.141, 7.681], [4.418, 10.199, 12.139], [9.601, 7.569, 12.736], [6.012, 1.832, 10.671], [7.886, 5.886, 9.733], [7.746, 10.481, 6.051], [3.649, 1.097, 5.865], [9.071, 6.394, 5.818], [5.117, 4.893, 10.325], [5.189, 3.399, 12.553], [9.815, 1.931, 7.55], [0.899, 1.515, 5.45], [5.348, 0.709, 12.946], [9.45, 4.824, 7.88], [9.256, 0.728, 8.489], [8.181, 7.773, 7.978], [7.981, 8.925, 5.611], [3.289, 5.181, 12.247], [7.381, 2.221, 13.293], [8.751, 1.072, 5.334], [1.754, 9.672, 11.773], [6.25, 7.735, 10.182], [1.085, 2.915, 9.967], [1.879, 6.366, 20.976], [7.045, 9.215, 24.237], [5.354, 7.365, 18.841], [8.795, 6.63, 23.138], [5.293, 1.379, 23.136], [3.597, 4.786, 20.565], [5.293, 6.628, 23.139], [5.921, 6.12, 16.985], [7.12, 5.094, 20.544], [8.816, 1.176, 21.012], [8.787, 2.402, 18.99], [10.45, 6.504, 19.136], [1.792, 0.01, 24.607], [8.793, 3.873, 20.558], [0.048, 5.222, 22.659], [8.778, 6.414, 21.07], [0.044, 9.217, 24.238], [1.793, 6.629, 23.143], [0.041, 10.471, 22.654], [1.79, 9.137, 20.867], [1.626, 3.934, 20.555], [3.542, 10.466, 22.652], [0.044, 3.965, 24.24], [7.045, 2.492, 22.848], [1.792, 2.815, 24.663], [5.262, 6.337, 20.87], [8.806, 7.818, 19.271], [2.295, 0.369, 18.636], [7.226, 6.417, 19.046], [8.795, 8.066, 24.665], [7.149, 3.875, 18.59], [5.293, 0.007, 24.608], [7.139, 10.419, 20.587], [0.045, 7.748, 22.848], [10.441, 1.257, 19.08], [2.192, 8.39, 17.381], [8.792, 0.008, 24.612], [3.432, 10.391, 20.434], [8.795, 1.38, 23.137], [3.544, 9.215, 24.236], [0.077, 10.318, 20.528], [1.794, 8.069, 24.666], [5.249, 0.821, 20.997], [2.255, 3.136, 17.36], [7.046, 10.465, 22.652], [3.543, 7.741, 22.85], [6.564, 8.767, 19.674], [8.847, 9.188, 20.733], [1.794, 1.163, 20.99], [5.428, 2.541, 19.037], [0.044, 2.499, 22.845], [1.61, 2.456, 19.139], [7.097, 1.291, 19.112], [7.045, 7.742, 22.849], [8.791, 5.257, 24.61], [1.793, 7.698, 19.414], [0.622, 0.011, 16.418], [6.072, 0.927, 16.071], [5.294, 2.815, 24.662], [3.54, 5.214, 22.656], [10.452, 5.08, 20.529], [5.512, 3.818, 20.641], [7.042, 5.216, 22.654], [3.543, 2.492, 22.849], [5.292, 5.256, 24.612], [3.543, 3.964, 24.239], [8.796, 2.816, 24.665], [1.791, 1.381, 23.134], [3.613, 5.854, 18.792], [5.294, 8.066, 24.663], [7.044, 3.963, 24.238], [1.794, 5.258, 24.619], [8.887, 10.205, 12.239], [3.259, 4.55, 17.117], [4.715, 0.591, 18.462], [10.434, 3.827, 18.6], [0.023, 3.999, 15.755], [5.844, 7.631, 11.887], [0.167, 8.932, 19.012], [3.801, 8.55, 19.575], [3.438, 10.471, 16.125], [8.69, 2.085, 17.024], [10.378, 7.986, 15.208], [7.706, 1.928, 15.32], [1.498, 5.655, 17.174], [3.481, 4.84, 15.585], [5.029, 10.407, 16.928], [4.582, 8.602, 12.557], [4.792, 3.703, 17.561], [5.402, 8.802, 17.184], [2.071, 10.016, 17.128], [3.549, 2.767, 19.735], [2.904, 0.151, 12.333], [7.111, 4.944, 17.059], [8.754, 5.599, 16.972], [10.483, 4.889, 17.057], [9.429, 9.501, 16.121], [7.189, 8.33, 12.634], [7.022, 3.877, 15.731]]}, "structure_after_r2SCAN": {"cell_angstrom": [10.5, 10.5, 30.0], "elements": "Si O Si Si Si O O O O Si O O Si O O O O O Si O O Si O O Si Si O Si O Si O O O O Si O O Si O Si O O O Si Si O Si Si Si O Si O O O Si O O O O O O O O Si O O O O O Si O O O Hf Hf Hf Hf Hf Hf O Hf O Hf O O O O O Hf Hf O O O O Hf O O O Hf O O O O O Hf O O O O Hf Hf Hf Hf O O O O O O O O Hf O Hf O O O Hf O O O O Hf O O O O Hf O Hf O O Hf O O V O O O V O O O O O Sn O O V O O O V O O V O V Sn O O", "tags": "111101100011101111100011001001100010010001111001001111000110010000110111121221211111212122211222211112121211212212112211112112211122112222221222111111111111111111111111111", "positions_angstrom": [[8.83, 8.546, 12.01], [9.636, 0.184, 14.132], [0.732, 7.799, 13.796], [2.353, 7.44, 9.667], [8.864, 7.868, 6.493], [10.225, 2.075, 12.067], [1.675, 6.395, 10.712], [5.533, 2.681, 6.83], [7.373, 4.471, 6.19], [2.384, 2.802, 9.046], [9.22, 9.21, 17.296], [9.257, 3.904, 10.421], [4.802, 4.752, 11.888], [10.433, 10.126, 8.721], [4.886, 10.187, 10.551], [8.978, 1.174, 9.995], [8.935, 8.076, 10.458], [3.46, 1.843, 9.811], [7.836, 7.412, 9.502], [9.747, 3.645, 5.541], [7.304, 3.575, 8.634], [9.928, 2.061, 5.921], [5.526, 6.133, 12.472], [0.569, -0.146, 11.174], [4.35, 5.27, 8.95], [6.373, 3.944, 7.34], [2.568, 8.778, 10.558], [0.784, 9.171, 7.709], [3.167, 4.187, 8.831], [1.792, 5.584, 12.14], [0.653, 4.465, 12.108], [6.188, 0.344, 5.811], [8.029, 0.079, 7.657], [1.421, 7.861, 8.394], [0.076, 3.349, 11.144], [2.064, 2.247, 7.582], [4.922, 0.519, 8.164], [6.288, 2.103, 12.135], [10.311, 8.581, 6.572], [8.949, 4.845, 6.323], [3.718, 6.763, 9.029], [1.547, 6.422, 13.488], [1.671, 8.916, 13.118], [8.51, 4.498, 9.168], [4.876, 1.056, 9.703], [1.906, 10.106, 7.026], [2.13, 1.106, 6.449], [9.703, 0.696, 11.394], [5.07, 1.144, 6.664], [5.334, 5.141, 7.681], [4.545, 10.319, 12.129], [9.915, 7.746, 12.825], [6.046, 1.906, 10.489], [7.803, 5.841, 9.688], [7.746, 10.481, 6.051], [3.649, 1.097, 5.865], [9.071, 6.394, 5.818], [5.134, 4.907, 10.31], [5.476, 3.462, 12.49], [9.815, 1.931, 7.55], [0.899, 1.515, 5.45], [5.516, 0.848, 12.844], [9.45, 4.824, 7.88], [9.256, 0.728, 8.489], [8.181, 7.773, 7.978], [7.981, 8.925, 5.611], [3.237, 4.872, 12.151], [7.746, 2.143, 12.767], [8.751, 1.072, 5.334], [1.906, 9.695, 11.75], [6.374, 7.827, 10.233], [1.089, 2.934, 9.956], [2.884, 6.138, 20.128], [8.052, 8.988, 23.442], [6.308, 7.128, 18.083], [9.802, 6.404, 22.343], [6.3, 1.153, 22.341], [4.591, 4.55, 19.795], [6.3, 6.402, 22.344], [6.969, 5.919, 16.158], [8.118, 4.892, 19.76], [9.837, 0.95, 20.206], [9.79, 2.186, 18.394], [11.412, 6.314, 18.35], [2.799, -0.217, 23.812], [9.798, 3.666, 19.874], [1.055, 4.996, 21.864], [9.758, 6.214, 20.261], [1.051, 8.991, 23.443], [2.8, 6.403, 22.348], [1.047, 10.245, 21.859], [2.762, 8.892, 20.052], [2.615, 3.695, 19.786], [4.549, 10.24, 21.857], [1.051, 3.739, 23.445], [8.052, 2.266, 22.053], [2.798, 2.589, 23.868], [6.26, 6.098, 20.079], [9.775, 7.67, 18.514], [3.344, 0.18, 17.86], [8.233, 6.194, 18.198], [9.802, 7.84, 23.87], [8.213, 3.68, 17.83], [6.3, -0.219, 23.813], [8.127, 10.15, 19.775], [1.052, 7.521, 22.053], [11.453, 1.038, 18.305], [3.152, 8.258, 16.57], [9.799, -0.218, 23.817], [4.433, 10.126, 19.668], [9.802, 1.153, 22.342], [4.551, 8.989, 23.441], [1.078, 10.085, 19.762], [2.8, 7.843, 23.871], [6.244, 0.571, 20.213], [3.247, 2.95, 16.58], [8.053, 10.239, 21.857], [4.55, 7.515, 22.055], [7.465, 8.451, 19.066], [9.857, 8.936, 20.05], [2.814, 0.925, 20.191], [6.428, 2.338, 18.247], [1.05, 2.273, 22.05], [2.623, 2.241, 18.355], [8.073, 1.156, 18.429], [8.052, 7.516, 22.054], [9.798, 5.031, 23.814], [2.729, 7.496, 18.55], [1.715, 0.056, 15.676], [7.176, 0.644, 15.373], [6.301, 2.589, 23.867], [4.547, 4.988, 21.861], [11.469, 4.89, 19.754], [6.524, 3.599, 19.846], [8.048, 4.99, 21.859], [4.55, 2.266, 22.054], [6.299, 5.03, 23.817], [4.549, 3.738, 23.444], [9.802, 2.59, 23.87], [2.798, 1.155, 22.339], [4.721, 5.544, 17.975], [6.301, 7.84, 23.868], [8.051, 3.737, 23.442], [2.8, 5.032, 23.824], [8.631, 10.133, 11.978], [4.319, 4.317, 16.369], [5.765, 0.338, 17.712], [11.392, 3.636, 17.874], [1.0, 3.837, 15.117], [5.935, 7.675, 11.92], [1.116, 8.741, 18.204], [4.751, 8.295, 18.753], [4.521, 10.308, 15.343], [9.722, 1.576, 16.362], [10.832, 8.161, 15.271], [8.664, 1.829, 14.602], [2.554, 5.488, 16.548], [4.463, 4.74, 14.851], [6.082, 10.154, 16.19], [4.786, 8.754, 12.615], [5.834, 3.412, 16.684], [6.404, 8.533, 16.44], [3.114, 9.897, 16.32], [4.553, 2.581, 18.924], [3.017, 0.275, 12.224], [8.228, 4.871, 16.382], [9.833, 5.576, 16.252], [11.517, 4.769, 16.394], [10.286, 10.058, 15.899], [7.397, 8.02, 12.677], [8.258, 3.722, 15.084]]}, "run_times": ["melt and quench of 2 cells with the learned potential PET-MAD, 64 runs (171 atoms): 2,137 to 6,844 s each on 4 vCPUs (AMD EPYC, Intel Xeon).", "r²SCAN relaxation, 128 runs (171 atoms): 112 to 1,856 s each on 16 vCPUs (AMD EPYC, Intel Xeon).", "HSE06 single point, 4 runs (171 atoms): 634 to 1,281 s each on 16 vCPUs (AMD EPYC, Intel Xeon)."]}